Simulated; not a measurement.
{"formula": "In(SeH)Se", "space_group": "Cc", "property": "relaxed structure and formation energy", "method": {"name": "r²SCAN+rVV10", "program": "dft", "known_error": "On layered crystals in our tests, it missed measured formation enthalpies by 0.08 eV per atom and volumes by 1.9% on average. Its competing phases and elements may have used any of our builds. Put on one zero, their energies agreed within 0.13 meV per atom in nine of ten, but about one magnetic run in fifty ended in another state."}, "notes": ["A learned potential took the relaxation's first steps, and DFT finished it. No distortion of lower symmetry was looked for, except any that an order of spins or orbitals brings, so the crystal may be unstable against one.", "The hull is built from a list of measured and predicted phases of these elements, in the same method. Most of those were relaxed by a learned potential and then loosely by DFT, which in a few left the potential's cell as it was.", "The formation energy leaves out zero-point energy, which matters with so much hydrogen.", "A label such as Se1 counts that element's sites, in the structure's order.", "The formation energy is relative to fcc In, H₂ molecules and trigonal Se."], "caution": "Some of these results are doubtful; see the notes after them.", "values": {"formation_energy_eV_per_atom": -0.42, "energy_above_hull_meV_per_atom": 6, "cohesive_energy_eV_per_atom": 3.02, "band_gap_eV": 1.03, "gap_is_direct": false, "least_direct_gap_eV": 1.06, "density_g_per_cm3": 4.67, "volume_Å3_per_atom": 24.34, "magnetic_order": "none", "dimensions_of_bonding": 2, "is_polar": true, "nearest_neighbours_Å": {"H–Se": 1.48, "In–Se": 2.52}, "neighbours": {"In": "4 Se (1 at 2.52, 2 at 2.63 and 1 at 2.64 Å) [InSe₄ tetrahedron, angles 99 to 121°]", "H": "1 Se at 1.48 Å, facing 1 Se at 2.74 Å (Se–H···Se 172°)", "Se1": "1 H at 1.48 Å and 1 In at 2.52 Å", "Se2": "3 In (2 at 2.63 and 1 at 2.64 Å)"}, "lowest_mixture_of_other_formulas": [{"formula": "In2Se3", "space_group": "I4_1/amd", "share_of_atoms": 0.625, "formation_energy_eV_per_atom": -0.674, "structure_is_by_analogy": true}, {"formula": "H2Se", "space_group": "Pbcm", "share_of_atoms": 0.375, "formation_energy_eV_per_atom": -0.012, "structure_is_by_analogy": true}], "energy_above_that_mixture_meV_per_atom": 6}, "structure": {"cell": {"a": 13.961, "b": 4.061, "c": 6.965, "beta": 99.6}, "sites": [["In", "4a", 0, 0.2437, 0], ["H", "4a", 0.1857, 0.4381, 0.2338], ["Se", "4a", 0.1831, 0.2075, 0.068], ["Se", "4a", 0.4111, 0.246, 0.8046]], "relaxed_in": "r²SCAN+rVV10", "before_relaxation": {"source": "a calculated one from the Alexandria database", "space_group": "Cc", "cell": {"a": 15.346, "b": 4.153, "c": 7.083, "beta": 99.43}, "sites": [["In", "4a", 0, 0.2425, 0], ["H", "4a", 0.1712, 0.4516, 0.2189], ["Se", "4a", 0.1684, 0.2143, 0.0586], ["Se", "4a", 0.4187, 0.2454, 0.8057]]}}, "notes_on_the_results": {"notes": ["Through its 4 Se, In shares corners with 6 In (In–Se–In 99 to 101°).", "The strongest bonds, judged by their lengths, form layers, and the shortest contact between those is H–Se at 3.36 Å. Between atoms other than H it is Se–Se at 3.81 Å.", "Another structure of this formula, one from OQMD in space group Pc, lies 2 meV per atom below the crystal, which counts as a tie, and has nearly the same volume.", "No moments survive from a start with parallel spins.", "The band gap is indirect, from the zone-boundary point k = (1, 0, 0) to Γ. The least direct gap lies at Γ. Here k is in the reciprocal axes of the conventional cell.", "At its size, the gap in r²SCAN+rVV10 is typically 20 to 40% too narrow, by our tests, and can be under half the real one."]}, "run_times": {"relaxation_and_ground_state": ["The learned potential PET-MAD, first guess at the structure, which DFT may not use (8 atoms): 12 s on 4 vCPUs (Intel Xeon).", "r²SCAN+rVV10 single point (8 atoms, 48 k-points, spin-polarised): 23 s on 4 vCPUs (Intel Xeon).", "r²SCAN+rVV10 relaxation, 2 runs (8 atoms): 13 s (192 k-points, 2 steps) and 22 s (96 k-points, 8 steps) on 16 vCPUs (Intel Xeon).", "r²SCAN+rVV10 single point with band energies (8 atoms, 60 k-points, bands at 108 k-points): 11 s on 16 vCPUs (Intel Xeon).", "r²SCAN+rVV10 single point with band energies (8 atoms, 60 k-points, bands at 21 k-points): 17 s on 4 vCPUs (Intel Xeon).", "Together these used 16 vCPU-minutes."]}}